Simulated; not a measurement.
{"formula": "CoZnGe", "space_group": "P4/nmm", "property": "electric field gradients and quadrupole couplings", "method": {"name": "r²SCAN", "program": "dft", "known_error": "In our tests on 74 crystals, 83 quadrupole couplings of various elements lay typically 10% from the measured ones, and within 25% four times in five, though small ones can be far off."}, "notes": ["The gradients are for atoms at rest. Vzz is the tensor's principal value of largest size. A coupling is the size of eQVzz/h, for the isotope's tabulated quadrupole moment Q (Stone, IAEA, INDC(NDS)-0833, 2021).", "The remaining notes are on the crystal's structure and ground state.", "r²SCAN puts the magnetic metals Cr, Fe and Co too low in energy beside many of their compounds, so one that has been made can seem unstable, most of all where that element is among its competing phases."], "caution": "Some of these results are doubtful; see the notes after them.", "structure": {"origin_choice": 2, "cell": {"a": 3.805, "c": 5.678}, "sites": [["Co", "2a", 0.75, 0.25, 0], ["Zn", "2c", 0.25, 0.25, 0.2995], ["Ge", "2c", 0.25, 0.25, 0.7426]], "relaxed_in": "r²SCAN", "starting_structure": "a calculated one from the Alexandria database"}, "values": {"sites": {"Co": {"Vzz_1e21_V_per_m2": -2.22, "asymmetry": 0.0, "Vzz_axis": "along c", "isotope": "59Co", "quadrupole_coupling_size_MHz": 22.6, "highest_NQR_line_MHz": 4.84}, "Zn": {"Vzz_1e21_V_per_m2": -4.26, "asymmetry": 0.0, "isotope": "67Zn", "quadrupole_coupling_size_MHz": 12.6, "highest_NQR_line_MHz": 3.77}, "Ge": {"Vzz_1e21_V_per_m2": -6.58, "asymmetry": 0.0, "isotope": "73Ge", "quadrupole_coupling_size_MHz": 31.2, "highest_NQR_line_MHz": 5.2}}}, "ground_state": {"method": "r²SCAN", "program": "dft", "energy_above_hull_meV_per_atom": 37, "magnetic_order": "none"}, "notes_on_the_results": {"notes": ["By Löwdin's projections, Co's d orbitals hold 8.08 electrons, and dxy + dx²−y² − (dxz + dyz)/2 − dz² is −0.14, with z along the axis of Vzz. These counts move charge from anions to cations, so they compare only between sites with like neighbours, and to about 0.03 electron. A positive imbalance makes Vzz more positive, but uneven p orbitals, which aren't counted, often outweigh it.", "At Zn and Ge, a coarser mesh of k-points may change the gradient by up to a quarter, or by 0.04 × 10²¹ V/m² where it is small."]}, "run_times": {"this_property": ["r²SCAN single point with electric field gradients (6 atoms, 4,500 k-points): 12 s on 16 vCPUs (AMD EPYC).", "r²SCAN single point with electric field gradients (6 atoms, 2,268 k-points): 20 s on 4 vCPUs (AMD EPYC).", "r²SCAN single point (6 atoms, 972 k-points): 17 s on 4 vCPUs (AMD EPYC).", "Together these used 5.7 vCPU-minutes."]}}